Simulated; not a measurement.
{"formula": "Cs2Rh3S4", "space_group": "Fmmm", "property": "a calculation that gave no result", "of": {"calculation": "a fit to the energies of spin orders", "settings": {"transition": "Néel"}}, "method": {"name": "a fit to the energies of spin orders, for the crystal as relaxed in r²SCAN+rVV10", "program": "The DFT code for the ground state"}, "notes": ["The remaining notes are on the crystal's structure and ground state.", "r²SCAN+rVV10 can choose the wrong magnetic order, or give one to a crystal that really has none."], "caution": "Some of these results are doubtful; see the notes after them.", "structure": {"cell": {"a": 6.035, "b": 10.325, "c": 14.508}, "sites": [["Cs", "8i", 0, 0, 0.3369], ["Rh", "4a", 0, 0, 0], ["Rh", "8e", 0.25, 0.25, 0], ["S", "16m", 0, 0.1674, 0.1076]], "relaxed_in": "r²SCAN+rVV10", "starting_structure": "a calculated one from the Alexandria database"}, "ground_state": {"method": "r²SCAN+rVV10", "program": "dft", "energy_above_hull_meV_per_atom": 0, "magnetic_order": "antiferromagnetic", "kind_of_order_is_decided_in_this_method": false}, "notes_on_the_results": {"notes": ["Those differ slightly, which adds to the error of any difference between the runs, and can by itself fail a check.", "The calculation in r²SCAN+rVV10 gave no ordering temperature. The couplings were to be fitted to the energies of collinear orders. 15 runs were made, in cells of up to 18 atoms, of which 9 are left out, for moments that changed their sizes or directions. The k-meshes have 42 to 84 points. That leaves too few to fix the couplings, so there are no values. Spins that turn over or change size with their order don't follow a Heisenberg model.", "The remaining notes are on the crystal's structure and ground state.", "The magnetic order is undecided, since the lowest states are too close to rank with confidence.", "Calculated moments can open a gap as narrow as this crystal's in one that is really a metal, as r²SCAN's do in TaSe₂, though a real gap may also be wider.", "The ground state leaves out spin–orbit coupling, which is strong on Rh, and can change or remove the moments, and with them the order and any gap."]}, "run_times": {"this_calculation": ["r²SCAN+rVV10 single point, 13 runs (18 atoms, spin-polarised): from 8 s (54 k-points) to 29 s (60 k-points) on 16 vCPUs, summing to 3.2 min.", "r²SCAN+rVV10 single point (9 atoms, 84 k-points, spin-polarised): 15 s on 4 vCPUs (AMD EPYC).", "r²SCAN+rVV10 single point, 4 runs (9 atoms, 84 k-points, spin-polarised): 35 to 56 s each on 4 vCPUs (AMD EPYC), summing to 2.8 min.", "r²SCAN+rVV10 single point, 2 runs (18 atoms, 42 k-points, spin-polarised): 24 s each on 16 vCPUs (AMD EPYC).", "Together these used 76 vCPU-minutes."]}}